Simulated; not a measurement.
{"formula": "MnRh2Zn", "space_group": "P4/mmm", "property": "altermagnetism and spin splitting", "method": {"name": "r²SCAN", "program": "dft", "known_error": "Its classing of a given order agreed with a second analysis for all 137 antiferromagnets in our tests, so it is as sure as the calculated order and structure."}, "notes": ["In the calculated order, spins are opposed in half of the Mn–Mn pairs at 3.01 Å and in half at 4.25 Å. The real crystal's pattern can be another.", "The remaining notes are on the crystal's structure and ground state.", "r²SCAN can give a metal moments that are too large, or that the real one lacks, and can choose the wrong order."], "values": {"is_altermagnet": false, "largest_spin_moment_within_a_sphere_μB": 3.76}, "structure": {"cell": {"a": 3.008, "c": 5.988}, "sites": [["Mn", "1a", 0, 0, 0], ["Rh", "2h", 0.5, 0.5, 0.2521], ["Zn", "1b", 0, 0, 0.5]], "relaxed_in": "r²SCAN", "starting_structure": "a calculated one from the Open Quantum Materials Database"}, "ground_state": {"method": "r²SCAN", "program": "dft", "energy_above_hull_meV_per_atom": 6, "magnetic_order": "antiferromagnetic"}, "notes_on_the_results": {"notes": ["It isn't an altermagnet, since a translation takes one spin's atoms to the other's, which makes the two spins' bands the same at every k-point. None of the orders that were searched is one.", "The remaining notes are on the crystal's structure and ground state.", "The crystal lies 6 meV per atom above another structure of this formula, one from the Materials Project in space group Fm-3m."]}}